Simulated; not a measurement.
{"formula": "Li3PuTi2S6", "space_group": "C2/m", "property": "band gap", "method": {"name": "HSE06, without phonons or spin–orbit coupling", "program": "dft", "known_error": "We have no test on such magnets, and in our tests on four magnetic dioxides of actinides HSE06 missed the measured gap by 0.3 eV on average."}, "notes": ["Whether the gap is direct is judged in the zone of the magnetic cell, which is twice as large as the crystal's primitive cell and folds its bands.", "HSE06 can hold up moments and open a false gap in a compound that is really a metal, as many with one d electron or a mixed valence are.", "HSE06 with spin–orbit coupling isn't set up here for magnets.", "Spin–orbit coupling, which is left out, splits a partly filled f shell, and may change this gap markedly.", "The remaining notes are on the crystal's structure and ground state.", "A partly filled 5f shell has several states in r²SCAN, and a calculation can end in one that is up to 0.1 eV per atom above the lowest, with another gap and another ranking of the magnetic orders.", "r²SCAN puts the filled 5f levels of plutonium too high and the empty ones too low, which can close a gap.", "Without a U, r²SCAN can turn an insulating sulfide or selenide with moments into a metal, as r²SCAN did GaV₄S₈ in our tests, though most such metals had no gap in HSE06 either.", "r²SCAN can give a metal moments that are too large, or that the real one lacks, and can choose the wrong order."], "caution": "Some of these results are doubtful; see the notes after them.", "structure": {"cell": {"a": 6.35, "b": 11.139, "c": 6.468, "beta": 109.37}, "sites": [["Li", "2a", 0, 0, 0], ["Li", "4g", 0, 0.3335, 0], ["Pu", "2d", 0, 0.5, 0.5], ["Ti", "4h", 0, 0.1647, 0.5], ["S", "4i", 0.2229, 0, 0.7441], ["S", "8j", 0.2443, 0.1808, 0.2623]], "relaxed_in": "r²SCAN", "starting_structure": "a calculated one from the Alexandria database"}, "values": {"band_gap_eV": 0.9, "gap_type": "indirect", "least_direct_gap_eV": 1.19, "band_gap_with_spin_orbit_eV": null}, "ground_state": {"method": "r²SCAN", "program": "dft", "energy_above_hull_meV_per_atom": 40, "band_gap_eV": 0.0, "band_gap_with_spin_orbit_eV": 0.0, "magnetic_order": "antiferromagnetic", "kind_of_order_is_decided_in_this_method": false}, "notes_on_the_results": {"notes": ["HSE06's state is the lower of two that were found with the d or f orbitals filled differently, by 3 meV per atom.", "The structure was relaxed as a metal's, since r²SCAN leaves it no gap.", "The remaining notes are on the crystal's structure and ground state.", "The ground state's moments on plutonium are the spins alone, without the orbital moments that spin–orbit coupling brings. The real moments on plutonium, and their order, may be quite different, or they may vanish.", "The magnetic order is undecided, since the lowest states are too close to rank with confidence.", "Spin–orbit coupling takes the ground state's density of states at the Fermi level from 0.21 to 0.12 per eV per atom."]}, "run_times": {"this_property": ["HSE06 single point with band energies, 2 runs (24 atoms, 45 k-points, bands at 13 k-points, spin-polarised): 16 to 24 min each on 32 vCPUs.", "PBEsol+U single point, 2 runs (24 atoms, 9 k-points, spin-polarised): 17 to 32 s each on 4 vCPUs (Intel Xeon).", "PBEsol+U search for the lowest filling of the orbitals (24 atoms, 9 k-points, spin-polarised, light settings): 2.0 min on 4 vCPUs (Intel Xeon).", "Together these used 21 vCPU-hours."]}}